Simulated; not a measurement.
{"formula": "KBaUBr6", "space_group": "P-31c", "property": "electric field gradients and quadrupole couplings", "method": {"name": "r²SCAN+U (U = 1 eV on uranium)", "program": "dft", "known_error": "In our tests on 74 crystals, none a known magnet or with a U, 83 quadrupole couplings lay typically 10% from the measured ones, but small ones can be far off, and in four salts with nearly degenerate d orbitals Fe's Mössbauer splittings were mostly 1.6 to 3 times too large."}, "notes": ["The gradients are for atoms at rest. Vzz is the tensor's principal value of largest size. A coupling is the size of eQVzz/h, for the isotope's tabulated quadrupole moment Q (Stone, IAEA, INDC(NDS)-0833, 2021).", "Spin–orbit coupling is left out, which can move the gradients at and beside U. In our tests it moved some heavy elements' by next to nothing, and Bi's in Bi₂Se₃ by over half.", "The gradients are those of the magnetic state, whose order, uneven filling of the orbitals or slight distortion can give a site a gradient or an asymmetry that the structure's symmetry forbids. Where it makes a site's atoms differ, the largest is given. An NQR line leaves out the hyperfine field of that order, which would split it.", "The remaining notes are on the crystal's structure and ground state.", "The ground state's moments on uranium are the spins alone, without the orbital moments that spin–orbit coupling brings. The real moments on uranium, and their order, may be quite different, or they may vanish.", "In our tests on UO₂, CeO₂ and CeF₃, the gap in r²SCAN+U was about 1 to 3 eV too narrow (against the measured gaps in Chen and Kaltsoyannis, J. Phys. Chem. C 126, 11426, 2022; Lukens et al., Chemical Science, 2023; and Itoh et al., Journal of Luminescence, 2009).", "With spin–orbit coupling a gap in r²SCAN+U is usually too narrow, so it needn't be nearer the real one than the gap without.", "r²SCAN+U can choose the wrong magnetic order, or give one to a crystal that really has none."], "caution": "The crystal's structure or ground state is in some doubt; see the notes after the results.", "values": {"sites": {"K": {"Vzz_1e21_V_per_m2": 0.43, "asymmetry": 0.0, "isotope": "39K", "quadrupole_coupling_size_MHz": 0.627, "highest_NQR_line_MHz": 0.314}, "Ba": {"Vzz_1e21_V_per_m2": 4.54, "asymmetry": 0.0, "isotope": "137Ba", "quadrupole_coupling_size_MHz": 25.9, "highest_NQR_line_MHz": 13.0}, "U": {"Vzz_1e21_V_per_m2": null}, "Br": {"Vzz_1e21_V_per_m2": -7.24, "asymmetry": 0.78, "Vzz_axis": "at 84° to its shortest bond (to U)", "isotope": "79Br", "quadrupole_coupling_size_MHz": 54.0, "highest_NQR_line_MHz": 29.6}}}, "structure": {"cell": {"a": 8.055, "c": 13.403}, "sites": [["K", "2b", 0, 0, 0], ["Ba", "2c", "1/3", "2/3", 0.25], ["U", "2d", "2/3", "1/3", 0.25], ["Br", "12i", 0.0282, 0.3698, 0.6272]], "relaxed_in": "r²SCAN+U (U = 1 eV on uranium)", "starting_structure": "a calculated one from the Alexandria database"}, "ground_state": {"method": "r²SCAN+U", "program": "dft", "energy_above_hull_meV_per_atom": 56, "magnetic_order": "ferromagnetic", "kind_of_order_is_decided_in_this_method": false}, "notes_on_the_results": {"notes": ["In 10²¹ V/m², Vzz comes out as +4.02 (asymmetry 0.00) at U. That isn't given as a value, since the f shell may be partly filled, and this calculation can't be relied on for which of its orbitals are filled.", "By Löwdin's projections, Br's p orbital along the axis of Vzz holds 1.88 electrons, and the two across it 1.80 each on average. These counts move charge from anions to cations, so they compare only between sites with like neighbours, and to about 0.03 electron. In our tests an imbalance of under 0.2 electron followed the gradient poorly.", "The remaining notes are on the crystal's structure and ground state.", "The magnetic order is undecided, since the lowest states are too close to rank with confidence. The spins lie 8.1 Å or more apart and hardly couple, so they would be paramagnetic at all but the lowest temperatures.", "The electrons with a U may settle in several states, and this is the lowest that a search found in this cell."]}, "run_times": {"this_property": ["r²SCAN+U single point with electric field gradients (18 atoms, 75 k-points, spin-polarised): 29 s on 16 vCPUs (AMD EPYC).", "r²SCAN+U single point (18 atoms, 75 k-points, spin-polarised): 33 s on 16 vCPUs (AMD EPYC).", "Together these used 17 vCPU-minutes."]}}